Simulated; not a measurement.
{"molecule": "n-C3F7", "what": "The cross section and rate for the ionisation of heptafluoropropyl radical by electrons, with its polarisability, in the gas", "formula": "C3F7", "smiles": "F[C](F)C(F)(F)C(F)(F)F", "about": "Each species is calculated as one molecule in vacuum, in its lowest form found. Molecules are chosen to fill series, and some have never been made.", "series": ["The ions of perfluorinated radicals, in the gas"], "method": {"structure": "The lowest form found of the neutral, a doublet, from starts that the learned potential OrbMol-v2 proposed. It was relaxed in ωB97X-D3(BJ), in PySCF.", "cross_section": "The binary-encounter-Bethe (BEB) model of Kim and Rudd (Phys. Rev. A 50, 3954), a formula with no fitted constant, on the binding and kinetic energies of Hartree–Fock orbitals from PySCF 2.15.1. Those are in def2-TZVP. The level with the largest share (99%) of the orbital that ωB97X-D3(BJ)'s ion lacks is moved to ωB97M-V's vertical ionisation energy, as is any that lies above that, and the others keep Hartree–Fock's energies, which are often too deep. The rates depend strongly on those levels, so they're rougher than the peak. It's the total over all the ions that a collision gives, but leaves out excitation followed by autoionisation. Orbitals of like energies are listed together.", "on_G₀W₀'s_levels": "The same sum, on ωB97X-D3(BJ)'s orbitals in that basis, with their binding energies from PySCF's G₀W₀ (density-fitted, by analytic continuation), and with no level moved. Each estimates a band of the photoelectron spectrum, without spin–orbit coupling, though beyond about 20 eV a real band often breaks up into satellites. Levels that DFT puts deeper than 40 eV only keep DFT's energies, and are marked so. A level's make-up is Löwdin's, in the free atoms' orbitals. Each spin has levels of its own, which only roughly stand for the ion's multiplets.", "dipole_and_polarisability": "ωB97M-V without its VV10 term, in PySCF, with all electrons in x2c-TZVPPall and diffuse functions. The polarisability is the electronic part alone, from the dipole in small static fields."}, "checks_against_measurements": ["On 13 measured peak cross sections of main-group molecules (etchants, CO2 and halides of Si, Ga, Ge and Sn), BEB on Hartree–Fock's levels is off by a mean of 1.54 Å² (20.6%), and it misses the limits that were set beforehand (20% in values, 50% in their differences, and 85% of those with the right sign). Its mean signed error is -9.8%, and its largest is 3.71 Å². Its differences between related molecules are 38% off, and 10 of the 11 that are clearly not zero have the right sign. On those 13, BEB on G₀W₀'s levels is off by 22.7%, and misses the limits too. On 7 more (alcohols, oxides of nitrogen and C2H2), which are too few to judge, the two are off by 12.5% and 20.6%, or 16.1% and 19.5% with a rough value for SiMe4.", "The rates, and the cross sections away from the peak, aren't checked.", "On 240 measured photoelectron bands up to 20 eV, of 50 small closed-shell molecules with no metal (matched in order), G₀W₀ is off by a mean of 0.24 eV (1.6%) and at most 1.0 eV, which passes the limit of 3% that was set beforehand. On 58 measured first bands of closed shells, many with heavy atoms, G₀W₀ is off by a mean of 0.15 eV (1.3%) and at most 0.5 eV, which passes the limit of 3% that was set beforehand. Radicals' aren't checked.", "On 16 measured polarisabilities (of hydrides, halides, three metallocenes and OsO4), ωB97M-V is off by a mean of 0.31 Å³ (3.6%), which passes the limit of 6% that was set beforehand, as do its trends. It had no case like this one, so this counts as unchecked."], "vertical_ionisation_energy_eV": {"ωB97M-V": 10.25, "PBE0-D3(BJ)": 10.41, "r²SCAN-D4": 10.2, "B2GP-PLYP-D3(BJ)": 10.44}, "Hartree–Fock_orbitals_[binding_eV,kinetic_eV,electrons]": [[12.6, 64.2, 1, "moved to the ionisation energy"], [15.7, 78.0, 1], [16.3, 79.4, 1], [17.7, 81.7, 2], [18.7, 94.2, 6], [19.1, 90.3, 5], [19.9, 87.6, 5], [20.4, 83.6, 7], [21.8, 81.0, 2], [22.3, 72.4, 1], [22.9, 75.5, 4], [23.7, 73.1, 4], [24.1, 66.4, 2], [25.6, 77.9, 2], [27.3, 72.7, 1], [28.0, 70.4, 1], [30.5, 63.9, 2], [45.4, 105.1, 8], [47.0, 95.9, 4], [48.2, 89.9, 2], [312.9, 436.3, 6], [717.6, 1013.4, 14]], "BEB_cross_section_Å²": {"12 eV": 0.0693, "15 eV": 0.187, "20 eV": 0.584, "30 eV": 3.28, "50 eV": 7.13, "70 eV": 9.02, "100 eV": 10.1, "200 eV": 9.7, "500 eV": 6.63, "1000 eV": 4.28}, "its_peak": {"eV": 127, "Å²": 10.3}, "BEB_rate_coefficient_for_Maxwellian_electrons_m³_per_s": {"kT = 2 eV": {"value": 3.5e-17, "with_the_methods'_highest_and_lowest_ionisation_energies": [3.2e-17, 3.7e-17]}, "kT = 3 eV": {"value": 3.6e-16, "with_the_methods'_highest_and_lowest_ionisation_energies": [3.4e-16, 3.6e-16]}, "kT = 5 eV": {"value": 3.6e-15, "with_the_methods'_highest_and_lowest_ionisation_energies": [3.5e-15, 3.7e-15]}, "kT = 10 eV": {"value": 3.3e-14, "with_the_methods'_highest_and_lowest_ionisation_energies": [3.3e-14, 3.3e-14]}}, "on_G₀W₀'s_levels": {"G₀W₀_levels_[binding_eV,kinetic_eV,electrons,make-up]": [[10.6, 66.1, 1, "56% C 2p, 30% F 2p"], [14.1, 83.4, 1, "69% F 2p, 21% C 2p"], [14.4, 84.2, 1, "72% F 2p"], [15.8, 85.6, 2, "82% F 2p"], [16.1, 96.5, 4, "100% F 2p"], [16.6, 93.5, 5, "99% F 2p"], [17.1, 89.3, 4, "99% F 2p"], [17.6, 87.9, 3, "98% F 2p"], [17.9, 84.5, 6, "96% F 2p"], [18.5, 73.3, 1, "81% F 2p"], [19.5, 70.6, 1, "74% F 2p, 24% C 2p"], [19.9, 83.5, 2, "82% F 2p"], [20.8, 76.9, 4, "74% F 2p"], [21.5, 74.6, 4, "70% F 2p"], [21.7, 65.2, 2, "57% F 2p, 34% C 2p"], [23.1, 81.5, 2, "65% F 2p"], [24.6, 73.3, 2, "41% F 2p, 20% C 2s"], [26.9, 66.2, 2, "32% C 2s, 26% C 2p"], [39.2, 105.6, 8, "81% F 2s"], [40.6, 87.9, 2, "67% F 2s, 24% C 2s", "DFT's"], [40.8, 94.9, 4, "72% F 2s"], [286.2, 435.8, 6, "100% C 1s", "DFT's"], [675.7, 1012.8, 14, "100% F 1s", "DFT's"]], "BEB_cross_section_Å²": {"12 eV": 0.0489, "15 eV": 0.181, "20 eV": 1.24, "30 eV": 4.8, "50 eV": 9.19, "70 eV": 11.2, "100 eV": 12.2, "200 eV": 11.5, "500 eV": 7.7, "1000 eV": 4.94}, "its_peak": {"eV": 118, "Å²": 12.3}, "BEB_rate_coefficient_for_Maxwellian_electrons_m³_per_s": {"kT = 2 eV": 4e-17, "kT = 3 eV": 5.1e-16, "kT = 5 eV": 5.5e-15, "kT = 10 eV": 4.6e-14}, "agreement": "Its first level, at 10.62 eV, is 4% above ωB97M-V's vertical ionisation energy. Its peak is 20% above that on Hartree–Fock's levels, and its rate at kT = 3 eV is 42% above theirs."}, "in_ωB97M-V": {"dipole_moment_D": 0.47, "mean_polarisability_Å³": 6.63}, "atoms_in_ωB97X-D3(BJ)_Å": "F 0.000 0.000 0.000; C -0.522 -1.198 0.174; F -0.600 -1.523 1.449; C -1.769 -1.488 -0.648; F -2.098 -2.782 -0.473; F -1.483 -1.267 -1.945; C -3.018 -0.632 -0.289; F -3.347 -0.818 0.990; F -2.755 0.662 -0.482; F -4.049 -0.981 -1.055", "run_times": ["ωB97X-D3(BJ) relaxations of a neutral species, with its vibrations, and its single points in four functionals and with spin–orbit coupling, and its ions at that structure, its Hartree–Fock orbitals and its dipole in small fields, in PySCF (10 atoms): 741 s on 8 vCPUs (AMD EPYC).", "ωB97X-D3(BJ) single points of a neutral and its cation, with the neutral's Hartree–Fock orbitals and G0W0 levels, in PySCF (10 atoms): 173 s on 8 vCPUs (AMD EPYC)."]}